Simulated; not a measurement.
{"formula": "Bi2ZnO5", "space_group": "Pbca", "property": "barrier to an ion's migration", "of": {"ion": "Zn", "charge": 2, "mechanism": "vacancy", "path": "the easiest"}, "method": {"name": "HSE06 in a supercell, on paths from nudged elastic bands in the learned potential PET-MAD", "program": "The DFT code, with UPET 0.3.1 and ASE 3.30 for the paths", "known_error": "In our tests on 21 barriers of charged defects in insulators, nearly all of them vacancies, HSE06 missed the measured one by 0.16 eV on average and was too low in 17, where r²SCAN missed by 0.13 eV."}, "notes": ["The barrier is the least energy, above the lowest form of one isolated vacancy, at which the hops that were found join into an endless path. The energy to make the vacancy, its binding to other defects, and zero-point motion are left out.", "The supercell has 128 atoms and repeats every 11.0 Å, with the crystal's lattice held. The vacancy is made by removing Zn²⁺, against a uniform background charge, so no polaron goes with it. The lattice is r²SCAN's, and HSE06's own could give another barrier. The potential has no notion of charge, so its own energies may be those of another charge.", "The potential's own figures and the size corrections come from structures that the learned potential PET-MAD relaxed and DFT didn't. The potential was trained on r²SCAN, and has no notion of charge.", "Each energy has its own size correction, for the strain between the defect and its periodic copies, which the potential finds in a cell of 256 atoms. The nearest copies lie hardly farther off in the larger cell, so it shows only part of the strain. By a sum over point charges, the charge's interaction with its copies makes the barrier too high by about 0.5 eV divided by the static permittivity, which wasn't calculated.", "HSE06 samples the supercell's whole zone with a mesh of 3 k-points.", "The search follows a limited number of forms and hops, and can miss a lower path.", "Fixed settings of the search for hops, unless a run says otherwise: BFGS relaxes the defect's forms to 0.015 eV/Å or for 150 steps, whichever comes first. Each hop is first relaxed halfway along, in up to 5 of the roomiest ways past the atoms in between. Only hops that may bear on a barrier, and a few more, get a band, by one of those ways. Another way gets one only if its middle lies below that band's top, so a lower way can be missed. A band starts with 5 to 9 images between its ends, and has springs of 1 eV/Å² and the improved tangent. FIRE moves it to 0.3 eV/Å or for 25 steps, and then, with its top image climbing and looser limits for the others, to 0.04 eV/Å or for 80 steps. A band that passes a resting place is split there. A top image that hasn't settled is then moved on its own, by BFGS. A hop is given up if its ends relax to other places, if over 0.12 eV/Å is left on its top image, or if an atom jumps over 2.2 Å between images. In a larger cell BFGS relaxes each form and saddle to 0.01 eV/Å or for 110 steps, with a saddle kept from moving along its unstable mode, or along its band if none is found. It counts as lost there if its fastest atom's distance to one of its 4 nearest neighbours changes by over 0.3 Å. Any band still running 120 minutes into the search is stopped, and so is any relaxation at 180 minutes.", "Fixed settings of the denser bands in PET-MAD: up to 12 hops that still have no saddle, and may decide the easiest path or the barrier that was asked for, get such bands from two starts, and keep the lower. Those have 7 to 35 images between their ends, whatever number the run has set, and springs of 5 eV/Å². FIRE moves them whole for up to 250 steps, and only then do their top images climb, by BFGS. They are given up 220 minutes into the search, and in this potential the search's other two limits on time are 180 minutes longer than usual.", "Fixed settings of DFT's correction of a hop: it takes up to 10 quasi-Newton steps, which start from the potential's force constants and move no atom over 0.2 Å. They end once the next is predicted to change the energy by under 0.02 eV, or 0.06 after the last that is allowed, and that change is added. A saddle whose first forces reach 0.15 eV/Å (rms) is also tested by a step off it, if any step is left. HSE06 takes its own such steps after the semilocal functional's, from that one's geometry and force constants wherever it has settled the cell.", "The values leave out spin–orbit coupling.", "The remaining notes are on the crystal's structure and ground state.", "The gap of an oxide of Zn, Cd, In or tetravalent Sn in r²SCAN is often half the real one."], "caution": "The crystal's structure or ground state is in some doubt; see the notes after the results.", "values": {"barrier_eV": 0.94, "path_crosses_the_crystal": "along a", "hops_calculated_in_DFT": [{"between": "two Zn sites", "length_Å": 3.53, "direction": "in the ac plane", "saddle_above_the_lowest_form_eV": 0.94}], "neighbours_of_the_moving_ion": {"at_the_limiting_saddle": "2 O at 1.87 Å", "nearest_other_atom_there": "O at 2.28 Å", "nearest_O_there_had_they_not_moved": "1.55 to 1.70 Å", "nearest_O_when_it_is_on_its_lattice_site": "5 at 1.95 to 2.22 Å"}, "size_correction_in_the_barrier_eV": -0.02, "by_the_learned_potential_alone": {"barrier_eV": 0.9, "energies_along_the_limiting_hop_without_size_correction_eV": [0.01, 0.19, 0.32, 0.39, 0.7, 0.92, 0.63, 0.09, 0.0], "limiting_hop_bows_by_Å": 0.5}}, "structure": {"cell": {"a": 5.524, "b": 16.031, "c": 10.073}, "sites": [["Bi", "8c", 0.1117, 0.0631, 0.1172], ["Bi", "8c", 0.1135, 0.2503, 0.8639], ["Zn", "8c", 0.0532, 0.1007, 0.6411], ["O", "8c", 0.0267, 0.6767, 0.3091], ["O", "8c", 0.0901, 0.5098, 0.2249], ["O", "8c", 0.1772, 0.6366, 0.9938], ["O", "8c", 0.186, 0.6733, 0.7251], ["O", "8c", 0.184, 0.5524, 0.5163]], "relaxed_in": "r²SCAN", "starting_structure": "a calculated one from the Alexandria database"}, "ground_state": {"method": "r²SCAN", "program": "dft", "energy_above_hull_meV_per_atom": 33, "magnetic_order": "none"}, "notes_on_the_results": {"notes": ["For comparison, r²SCAN by the DFT code puts the limiting saddle 0.94 eV above the same form of the vacancy, with the same correction for the cell's size, where HSE06 has 0.94.", "On the vacancy as r²SCAN had relaxed it, HSE06 found forces of 0.36 eV/Å (rms), and took 1 step, which moved atoms by up to 0.13 Å. On the saddle as r²SCAN had relaxed it, HSE06 found forces of 0.36 eV/Å (rms), and took 1 step, which moved atoms by up to 0.14 Å.", "Of 4 candidate hops, the potential has a finished band for 3. With no correction for the cell's size, it has the limiting hop's top at 0.92 eV. The lowest hops that this calculation left to the potential are one of 4.34 Å, with its top at 0.94 eV; one of 5.52 Å along a, at 2.86 eV. Those with no finished band include one of 6.22 Å, whose roughly relaxed middle lies at 4.32 eV.", "HSE06's barrier was sought only for the easiest path. In the semilocal functional, the easiest path takes 0.94 eV, and joining hops into one network in all three directions takes 4.69 eV, by a calculation that rests partly on structures which only the potential relaxed. The search tries no hop longer than 6.3 Å, and the 4.69 eV hop is nearly that long, so it may have missed a lower path. As the potential relaxes it, the path of the 4.69 eV hop bows 2.7 Å, so there may be other ways between its ends, which weren't followed.", "In the supercell the potential has 0.92 eV for the saddle that limits its own easiest path, and on the same structures, with no atom moved, a second potential, PET-OMat, has 0.89 eV.", "The remaining notes are on the crystal's structure and ground state.", "The ground state's band edges weren't searched for again with spin–orbit coupling, so its gap with that may be too wide."]}, "run_times": {"this_property": ["HSE06 single point (64 atoms, 4 k-points): 66 s on 16 vCPUs (Intel Xeon).", "HSE06 single point, 5 runs (127 atoms, 3 k-points, charged cell): 2.5 to 3.5 min each on 32 vCPUs (Intel Xeon), summing to 16 min.", "r²SCAN single point (64 atoms, 4 k-points): 23 s on 4 vCPUs (Intel Xeon).", "r²SCAN single point, 4 runs (127 atoms, 3 k-points, charged cell): 45 to 52 s each on 16 vCPUs (Intel Xeon), summing to 3.2 min.", "The learned potential PET-MAD, relaxations and nudged elastic bands for a vacancy's hops, then single points of the smaller cell in PET-OMat (127 atoms, at least 3 paths, minima and saddles relaxed again with 255 atoms): 17 min on 16 vCPUs (AMD EPYC).", "The learned potential PET-MAD, finite-difference Hessian to precondition DFT's steps, 2 runs (127 atoms): 2.6 min each on 4 vCPUs (Intel Xeon).", "Together these used 14 vCPU-hours."]}}